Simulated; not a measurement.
{"formula": "CaAg2F6", "space_group": "P-1", "property": "relaxed structure and formation energy", "method": {"name": "r²SCAN+rVV10", "program": "dft", "known_error": "On layered crystals in our tests, it missed measured formation enthalpies by 0.08 eV per atom and volumes by 1.9% on average; but in 131 F-rich crystals, r²SCAN+rVV10, mostly without a U, made every volume smaller than the measured one, by 6% on average. Its competing phases and elements may have used any of our builds. Put on one zero, their energies agreed within 0.13 meV per atom in nine of ten, but about one magnetic run in fifty ended in another state."}, "notes": ["The hull is built from a list of measured and predicted phases of these elements, in the same method. Most of those were relaxed by a learned potential and then loosely by DFT, which in a few left the potential's cell as it was.", "In our tests the cohesive energies of 22 transition metals missed by 0.4 eV per atom on average, and a compound carries its elements' errors in proportion.", "A label such as F1 counts that element's sites, in the structure's order.", "The formation energy is relative to fcc Ag, fcc Ca and F₂ molecules.", "Our list of phases has no other structure of this formula, so none was compared.", "A non-collinear magnetic order, of which none was calculated, may be lower.", "Its gap is called direct or indirect in the zone of the magnetic cell, which is twice as large as the crystal's primitive cell and folds its bands.", "Without a U, the gap in r²SCAN+rVV10 of a compound with moments on an open d shell can be several times too narrow.", "r²SCAN+rVV10 can choose the wrong magnetic order, or give one to a crystal that really has none."], "structure": {"cell": {"a": 3.901, "b": 5.446, "c": 6.263, "alpha": 105.08, "beta": 105.42, "gamma": 97.68}, "sites": [["Ag", "2i", 0.3488, 0.3353, 0.6681], ["Ca", "1a", 0, 0, 0], ["F", "2i", 0.1332, 0.8844, 0.3377], ["F", "2i", 0.1941, 0.3868, 0.3277], ["F", "2i", 0.4683, 0.7577, 0.0144]], "relaxed_in": "r²SCAN+rVV10", "before_relaxation": {"source": "a calculated one from the Alexandria database", "space_group": "C2/m", "cell": {"a": 11.678, "b": 4.153, "c": 7.468, "beta": 122.7}, "sites": [["Ag", "4i", 0.1838, 0, 0.6264], ["Ca", "2a", 0, 0, 0], ["F", "4i", 0.0124, 0, 0.3096], ["F", "4i", 0.2967, 0, 0.3622], ["F", "4i", 0.371, 0, 0.9191]]}}, "values": {"formation_energy_eV_per_atom": -2.28, "energy_above_hull_meV_per_atom": 52, "cohesive_energy_eV_per_atom": 3.82, "band_gap_eV": 1.09, "gap_is_direct": false, "least_direct_gap_eV": 1.15, "density_g_per_cm3": 5.08, "volume_Å3_per_atom": 13.43, "magnetic_order": "antiferromagnetic", "kind_of_order_is_decided_in_this_method": true, "net_moment_μB_per_formula_unit": 0.0, "dimensions_of_bonding": 3, "is_polar": false, "nearest_neighbours_Å": {"Ag–F": 2.08, "Ca–F": 2.31}, "neighbours": {"Ag": "8 F (4 at 2.08 to 2.17 and 4 at 2.49 to 2.76 Å) [distorted AgF₈ cube]", "Ca": "8 F (2 at 2.31, 2 at 2.34 and 4 at 2.39 Å) [CaF₈ cube]", "F1": "3 Ag (1 at 2.08, 1 at 2.49 and 1 at 2.63 Å) and 1 Ca at 2.31 Å", "F2": "3 Ag (1 at 2.16, 1 at 2.17 and 1 at 2.76 Å) and 1 Ca at 2.39 Å", "F3": "2 Ag at 2.14 and 2.61 Å and 2 Ca at 2.34 and 2.39 Å"}, "shortest_distances_of_other_pairs_Å": {"Ag–Ag": 3.43, "Ag–Ca": 3.51, "Ca–Ca": 3.9}, "lowest_mixture_of_other_formulas": [{"formula": "CaAgF4", "space_group": "I4/mcm", "share_of_atoms": 0.667, "formation_energy_eV_per_atom": -2.827, "structure_is_by_analogy": true}, {"formula": "AgF2", "space_group": "Pbca", "share_of_atoms": 0.333, "formation_energy_eV_per_atom": -1.343, "structure_is_from": "the Materials Project"}], "energy_above_that_mixture_meV_per_atom": 52}, "notes_on_the_results": {"notes": ["A learned potential took the first steps in at least one of the crystal's relaxations, and DFT finished the one that gave this structure. No distortion of lower symmetry was looked for, except any that an order of spins or orbitals brings, so the crystal may be unstable against one.", "The crystal's relaxation began in space group C2/m with 9 atoms in the primitive cell, and didn't keep that symmetry."]}, "run_times": {"relaxation_and_ground_state": ["The learned potential PET-MAD, first guess at the structure, which DFT may not use (9 atoms): 14 s on 4 vCPUs (Intel Xeon).", "r²SCAN+rVV10 single point, 31 runs: from 8 s (9 atoms, 96 k-points, spin-polarised, light settings) to 3.0 min (18 atoms, 180 k-points, spin-polarised) on 4 vCPUs, summing to 18 min.", "r²SCAN+rVV10 single point, 40 runs: from 6 s (9 atoms, 225 k-points, spin-polarised, light settings) to 38 s (18 atoms, 240 k-points, spin-polarised) on 16 vCPUs (AMD EPYC), summing to 9.1 min.", "r²SCAN+rVV10 relaxation, 14 runs: from 5 s (9 atoms, 108 k-points, 2 steps) to 50 s (18 atoms, 72 k-points, spin-polarised, 19 steps) on 16 vCPUs, summing to 4.7 min.", "r²SCAN+rVV10 relaxation, 2 runs (18 atoms, 40 k-points, spin-polarised): 20 s (2 steps) and 54 s (6 steps) on 4 vCPUs (Intel Xeon).", "r²SCAN+rVV10 relaxation (9 atoms, 672 k-points, spin-polarised, 4 steps): 2.2 min on 32 vCPUs (AMD EPYC).", "r²SCAN+rVV10 single point (9 atoms, 672 k-points, spin-polarised): 1.8 min on 16 vCPUs (AMD EPYC).", "r²SCAN+rVV10 single point with band energies (18 atoms, 180 k-points, bands at 177 k-points, spin-polarised): 2.9 min on 16 vCPUs (Intel Xeon).", "r²SCAN+rVV10 single point with band energies (18 atoms, 180 k-points, bands at 37 k-points, spin-polarised): 3.2 min on 4 vCPUs (Intel Xeon).", "Together these used 7.6 vCPU-hours."]}}